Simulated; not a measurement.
{"formula": "C7H7BF3KO", "space_group": "Pca2_1", "property": "refractive index and optical absorption", "method": {"name": "r²SCAN+rVV10 by independent particles, moved to HSE06's gap, without excitons, local fields, phonons or spin–orbit coupling", "program": "dft", "known_error": "In our tests on 54 crystals with direct gaps over 1.2 eV, it missed the refractive index measured below the gap by 3% on average, while Abbe numbers were about a quarter too high, and absorption near the edge was often only half the measured."}, "notes": ["Local fields would lower the index and the absorption most for light polarised perpendicular to its layers. In our tests on four layered semiconductors, that index less the one within the layers was 0.2 to 0.6 too high, so a large birefringence may be half the real one, and a small one many times too small or of the wrong sign.", "Coordinates of k are in the reciprocal axes of the conventional cell.", "The remaining notes are on the crystal's structure and ground state.", "The gap in r²SCAN+rVV10 is typically 20 to 30% too narrow, by our tests."], "structure": {"cell": {"a": 7.068, "b": 16.914, "c": 7.256}, "sites": [["K", "4a", 0.0637, 0.0798, -0.0183], ["H", "4a", 0.0676, 0.494, 0.503], ["H", "4a", 0.0959, 0.5935, 0.5781], ["H", "4a", 0.2233, 0.2411, 0.422], ["H", "4a", 0.2352, 0.3728, 0.5646], ["H", "4a", 0.2411, 0.6881, 0.4053], ["H", "4a", 0.2512, 0.8182, 0.264], ["H", "4a", 0.2544, 0.5528, 0.4115], ["B", "4a", 0.0133, 0.8884, 0.0029], ["C", "4a", 0.0005, 0.3511, 0.7455], ["C", "4a", 0.0121, 0.801, 0.0852], ["C", "4a", 0.1081, 0.5532, 0.4607], ["C", "4a", 0.1227, 0.2552, 0.5304], ["C", "4a", 0.1298, 0.3301, 0.6081], ["C", "4a", 0.1375, 0.7028, 0.3011], ["C", "4a", 0.1415, 0.7775, 0.22], ["O", "4a", 0.0192, 0.4251, 0.8171], ["F", "4a", 0.0806, 0.0561, 0.6237], ["F", "4a", 0.0872, 0.1068, 0.3333], ["F", "4a", 0.1956, 0.921, 0.974]], "relaxed_in": "r²SCAN+rVV10", "starting_structure": "a measured one from the Crystallography Open Database"}, "values": {"refractive_index_at_long_wavelengths": 1.61, "electronic_permittivity": 2.58, "refractive_index_at_589_nm": 1.64, "refractive_index_at_589_nm_by_polarisation": {"along a": 1.6, "along b": 1.71, "along c": 1.59}, "birefringence_at_long_wavelengths": 0.105, "birefringence_at_589_nm": 0.118, "abbe_number": 28, "onset_of_direct_absorption_at_1_per_μm_eV": 5.0, "onset_above_band_gap_eV": 0.01, "onset_of_direct_absorption_at_10_per_μm_eV": 5.1, "direct_absorption_at_589_nm_per_μm": 0, "efficiency_of_an_ideal_solar_cell_0.5_μm_thick_by_direct_absorption_percent": 0.0}, "ground_state": {"method": "r²SCAN+rVV10", "program": "dft", "energy_above_hull_meV_per_atom": 201, "magnetic_order": "none"}, "notes_on_the_results": {"notes": ["Every transition is moved up by 0.84 eV, which makes the least direct gap 5.00 eV, as in HSE06. That is also its band gap, to within 0.02 eV.", "The transition across r²SCAN+rVV10's least direct gap, at the zone-boundary point k = (0, 0.5, 0), is weak: its Kane energy 2|p|²/m is 0.41 eV, as a mean over polarisations (1.2 along a, 0.00 along b and 0.00 along c). The first transition at that point whose mean Kane energy is 1 eV or more lies 0.36 eV higher. But absorption is strong just above that gap, so the transition across the least direct gap doesn't describe the edge.", "Some polarisation reaches 1 per μm at 5.00 eV, and at 5.10 eV all of them do, a spread of 0.10 eV. By axis, it is first reached at 5.00 eV along a, 5.10 eV along b and 5.01 eV along c.", "Up to 12 eV, the mean ε₂, smoothed by 0.1 eV, has peaks of 2.6 at 5.2 eV, 4.9 at 5.8 eV, 3.2 at 6.1 eV and 0.64 at 7.7 eV.", "The onsets share the error of HSE06's gap. In our tests on crystals other than halides to which it gave 4 to 6 eV, HSE06 missed 14 measured band gaps by 0.4 eV on average, nearly always too narrow, and 28 edges of absorption by as much, either way."]}, "run_times": {"this_property": ["HSE06 single point with band energies (80 atoms, 8 k-points, bands at 6 k-points): 46 s on 32 vCPUs (AMD EPYC).", "r²SCAN+rVV10 single point with independent-particle optics (80 atoms, 18 k-points, 351 bands, k·p interpolation between the k-points): 76 s on 16 vCPUs (AMD EPYC).", "r²SCAN+rVV10 single point with independent-particle optics (80 atoms, 18 k-points, 1 k-point for the optics, 124 empty bands): 58 s on 16 vCPUs (AMD EPYC).", "Together these used 60 vCPU-minutes."]}}